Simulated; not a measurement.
{"material": "amorphous SiO₂", "defect": "Rh in place of Si", "method": "These results are calculated by density functional theory, in the hybrid HSE06 unless a key names another functional. The film is modelled by 6 periodic cells, with no surface, which were chosen from 12 for a low energy, a wide gap and few dangling bonds. First the learned potential PET-MAD-S 1.6 quenched them from the melt at about 80 K/ps, with springs to keep hot anions from pairing. r²SCAN then aged each by keeping whichever of over 100 local disturbances lowered it, and r²SCAN+rVV10 relaxed it to zero stress. Plain r²SCAN then relaxed its atoms once more. Each site is a random Si atom of a cell. The film only relaxes about the defect, and isn't melted or annealed with it, so an impurity that was there during growth may be bonded otherwise. Our plane-wave PAW DFT code relaxed each charge at fixed volume and spin, first in r²SCAN (500 eV) from distorted starts and from the neighbouring charges' structures, and then in HSE06 (450 eV) from the best of those, at the k-point (¼, ¼, ¼), with Γ too for the band edges. Spin–orbit coupling and zero-point motion are left out. Charged cells have Kumagai and Oba's correction, and vertical levels that of Gake et al., both in our own code, with the film's dielectric constants from perturbation theory in r²SCAN, at Γ in one to three of its cells.", "known_error": "In our tests, mostly on vacancies, H and main-group guests in oxides and nitrides, a site's thermodynamic level in HSE06 moved by 0.05 eV in VASP at the same structures (root mean square), by 0.2 in a cell four times as large, and by 0.2 with 60% more starts, which moved a mean of six sites by 0.1. Most hardly moved, and a few by 1 eV or more. Those starts moved HSE06's vertical levels by 0.4 eV, and formation energies in both HSE06 and r²SCAN by 0.2, apart from two sites in Si₃N₄. Where we compared them, HSE06's gaps of such cells lay from about 1.5 eV under measured ones (SiO₂ and AlN) to about 1 over (Nb₂O₅), so whether a level near an edge is in a real film's gap isn't settled.", "check_against_measurements": "In HSE06, eleven vertical levels in amorphous oxides were 0.9 eV from measured absorption, photoemission and detrapping energies (root mean square), which misses our bar of 0.6, though an absorption also has the attraction that these leave out. The error in a change was 1.2 eV, against 2.1 for predicting none. HSE06's thermodynamic levels in two silicate glasses failed against redox potentials in melts: under 80% of pairs were in order, and changes were worse than predicting none. A melt compensates each charge and these cells don't, and the errors follow the defect's charge, by about 1 eV for each unit.", "warnings": ["Some of these results are doubtful; see the notes after them."], "definitions": "A level is the Fermi level at which two relaxed charges are equal in energy, whatever barrier lies between them. A vertical level keeps the atoms of its first charge, and has no attraction between electron and hole. Each method's edges are its own highest filled and lowest empty levels of the same cell with nothing added. They can be tail states, and they and the film's own traps can lie on the miscoordinated atoms that a fast quench leaves. U is the level at which a charge gains an electron less that at which it loses one. It is given only at sites where every carrier is on or beside the defect, and the spin on the Rh changes in both steps with no bond between anions made or broken, so its mean needn't be the difference of the mean levels. A carrier counts as spread if under about half of it lies in a sphere of 15 atoms' volume. So small a cell can't hold a shallow, hydrogen-like state. A state with no unpaired electron is spin-restricted. Each method has its own state of each charge, which is the lowest that it found, except that one with a spread carrier has to be 0.7 eV lower to count, and one with a carrier trapped elsewhere 0.5 eV. Charges that weren't tried can be lower, as the film itself can trap further carriers. A bond is any contact within 0.45 Å of the covalent radii's sum that no third atom bridges at over 80°. Formation energies have the Fermi level at the method's own valence edge, and exchange atoms with fcc Rh and Si. They leave out what the glass itself gained, where undoing the defect shows a gain. If the Rh held all the change, its formal valence would be the charge plus 4. An atom's spin or share is that in its Voronoi cell.", "charges_tried": ["+1", "0", "−1", "−2"], "charges_left_out_as_too_large_for_the_cell": ["−3"], "site": "3 of 6", "place_angstrom": [10.85, 9.31, 1.02], "bonds_of_the_Si_that_was_there_in_r2scan": "O at 1.61, O at 1.62, O at 1.63, O at 1.64 Å", "the_host_cells_atoms_by_number_of_bonds_in_r2scan": {"O": {"2": 72}, "Si": {"4": 36}}, "structure_before_relaxing_made_from_the_r2scan_host": {"lattice_angstrom": [[11.573, 0.278, -0.173], [0.278, 11.647, -0.398], [-0.173, -0.398, 12.012]], "positions_angstrom": {"O1": [11.55, 1.8, 0.83], "O2": [6.22, 11.76, 7.34], "O3": [9.06, 4.94, 7.55], "O4": [9.46, 1.67, 4.5], "O5": [2.82, 9.29, 10.07], "O6": [7.83, 0.16, 9.58], "O7": [5.97, 9.45, 3.18], "O8": [5.04, 8.09, 9.3], "O9": [9.36, 8.62, 0.98], "O10": [10.92, 0.62, 6.37], "O11": [7.13, 5.08, 9.16], "O12": [0.29, 8.32, 0.13], "O13": [6.18, 2.17, 6.28], "O14": [11.46, 4.52, 8.47], "O15": [6.84, 6.25, 6.73], "O16": [9.42, 6.23, 2.07], "O17": [9.95, 2.42, 8.13], "O18": [7.97, 3.73, 5.26], "O19": [4.25, 6.67, 6.3], "O20": [4.4, 7.66, 2.12], "O21": [3.64, 11.32, 11.55], "O22": [7.16, 9.54, 8.37], "O23": [1.06, 10.72, 11.32], "O24": [9.03, 8.34, 3.58], "O25": [0.81, 1.28, 8.5], "O26": [10.84, 4.31, 1.14], "O27": [2.21, 3.88, 9.85], "O28": [11.27, 8.5, 5.04], "O29": [9.69, 3.98, 3.41], "O30": [7.28, 8.12, 10.61], "O31": [9.84, 0.25, 11.17], "O32": [7.1, 7.46, 2.0], "O33": [9.38, 9.54, 9.69], "O34": [6.67, 11.41, 4.75], "O35": [1.03, 6.26, 1.43], "O36": [5.77, 2.05, 1.22], "O37": [2.91, 9.65, 0.79], "O38": [0.55, 5.64, 10.83], "O39": [10.62, 11.47, 8.32], "O40": [3.7, 2.53, 2.79], "O41": [3.81, 9.52, 7.5], "O42": [4.88, 0.26, 3.14], "O43": [10.87, 10.9, 0.81], "O44": [11.3, 9.16, 2.58], "O45": [2.97, 0.24, 9.46], "O46": [2.83, 4.79, 7.46], "O47": [3.2, 2.32, 7.94], "O48": [2.83, 7.27, -0.07], "O49": [8.33, 0.5, 6.56], "O50": [5.54, 6.06, 10.92], "O51": [5.14, 8.74, -0.09], "O52": [2.07, 9.24, 5.57], "O53": [10.55, 3.68, 5.95], "O54": [6.18, 2.53, 3.71], "O55": [4.28, 10.4, 4.9], "O56": [2.76, 7.27, 8.41], "O57": [4.34, 1.89, 10.96], "O58": [8.51, 7.28, 8.47], "O59": [1.81, 7.33, 3.75], "O60": [1.57, 6.69, 6.22], "O61": [5.64, 11.17, 9.85], "O62": [9.91, 10.68, 4.3], "O63": [0.06, 3.0, 11.02], "O64": [4.72, 4.18, 9.17], "O65": [2.75, 4.99, 2.92], "O66": [5.87, 7.0, 4.3], "O67": [11.7, 5.56, 3.37], "O68": [1.82, 3.33, 1.11], "O69": [5.49, 4.56, 5.28], "O70": [2.43, 0.01, 6.89], "O71": [6.23, 3.59, 11.29], "O72": [4.28, 4.17, 0.85], "Si73": [10.28, 3.91, 7.55], "Si74": [9.55, 11.15, 9.48], "Si75": [2.54, 10.13, 11.44], "Si76": [1.23, 6.99, 0.02], "Si77": [2.36, 0.97, 8.18], "Si78": [3.82, 8.29, 0.74], "Si79": [5.73, 7.65, 10.69], "Si80": [1.28, 7.89, 5.18], "Si81": [9.57, 0.42, 5.51], "Si82": [10.37, 9.19, 3.91], "Si83": [8.11, 8.6, 9.3], "Si84": [7.85, 5.89, 7.96], "Si85": [3.59, 8.6, 8.82], "Si86": [5.63, 6.13, 5.65], "Si87": [6.75, 11.07, 8.69], "Si88": [8.7, 7.67, 2.13], "Si89": [5.91, 4.7, 10.13], "Si90": [0.65, 4.19, 10.08], "Si91": [2.87, 6.34, 7.09], "Si92": [5.47, 10.8, 3.89], "Si93": [10.89, 1.11, 7.92], "Si94": [5.82, 7.87, 2.92], "Si95": [3.24, 10.19, 6.12], "Si96": [6.72, 0.65, 6.44], "Si97": [4.03, 0.35, 10.66], "Si98": [0.32, 3.05, 0.6], "Si99": [9.45, 3.27, 4.8], "Si100": [10.43, 5.05, 2.49], "Si101": [5.29, 3.13, 0.09], "Si102": [1.47, 5.98, 2.95], "Si103": [3.26, 3.78, 8.63], "Si104": [3.12, 3.77, 1.92], "Si105": [5.14, 1.8, 2.71], "Si106": [6.44, 3.27, 5.12], "Si107": [11.2, 0.36, 0.21], "Rh108": [10.85, 9.31, 1.02]}}, "gap_in_hse06_ev": 7.48, "gap_in_r2scan_ev": 6.37, "levels": [{"charges": "+1/0", "above_valence_edge_in_hse06_ev": 1.18, "below_conduction_edge_in_hse06_ev": 6.29, "above_valence_edge_in_r2scan_ev": 0.47}, {"charges": "0/−1", "above_valence_edge_in_hse06_ev": 3.39, "below_conduction_edge_in_hse06_ev": 4.09, "above_valence_edge_in_r2scan_ev": 2.84}, {"charges": "−1/−2", "above_valence_edge_in_hse06_ev": 5.64, "below_conduction_edge_in_hse06_ev": 1.84, "above_valence_edge_in_r2scan_ev": 5.0}], "vertical_levels": [{"from_charge": "+1", "to_charge": "0", "above_valence_edge_in_hse06_ev": 2.86, "below_conduction_edge_in_hse06_ev": 4.62}, {"from_charge": "0", "to_charge": "+1", "above_valence_edge_in_hse06_ev": -0.19, "below_conduction_edge_in_hse06_ev": 7.67, "notes_on_hse06": ["Here it lies within the valence band."]}, {"from_charge": "0", "to_charge": "−1", "above_valence_edge_in_hse06_ev": 4.34, "below_conduction_edge_in_hse06_ev": 3.14}, {"from_charge": "−1", "to_charge": "0", "above_valence_edge_in_hse06_ev": 2.45, "below_conduction_edge_in_hse06_ev": 5.02}, {"from_charge": "−1", "to_charge": "−2", "above_valence_edge_in_hse06_ev": 7.08, "below_conduction_edge_in_hse06_ev": 0.4}, {"from_charge": "−2", "to_charge": "−1", "above_valence_edge_in_hse06_ev": 4.16, "below_conduction_edge_in_hse06_ev": 3.32}], "u_by_charge_in_hse06_ev": {"0": 2.2, "−1": 2.25}, "states_in_hse06": [{"charge": "+1", "unpaired_electrons": 0, "carriers": "on or beside the defect", "lowest_of_the_charges_tried_at_fermi_levels": "below 1.18 eV", "formation_energy_in_r2scan_ev": 8.01, "correction_included_in_hse06_ev": 0.55, "bonds_of_the_added_Rh": "O at 1.80, O at 1.81, O at 1.81, O at 1.88 Å", "other_minima": [{"uncorrected_energy_over_this_in_hse06_ev": 0.37, "unpaired_electrons": 2}, {"uncorrected_energy_over_this_in_hse06_ev": 0.52, "unpaired_electrons": 4}, {"uncorrected_energy_over_this_in_hse06_ev": 0.52, "unpaired_electrons": 2}], "unpaired_electrons_tried_in_either_method": [0, 2, 4], "starts": {"HSE06": 10, "r²SCAN": 17}, "largest_force_ev_per_angstrom": 0.016, "relaxed_positions_of_atoms_that_moved_over_0.15_angstrom": {"O1": [11.18, 1.93, 0.63], "O2": [6.4, 11.92, 7.51], "O4": [9.67, 1.65, 4.58], "O6": [7.99, 0.01, 9.82], "O9": [9.12, 8.78, 1.04], "O10": [10.9, 0.43, 6.61], "O12": [0.32, 8.34, -0.1], "O23": [1.17, 10.89, 11.5], "O24": [8.91, 8.42, 3.69], "O26": [10.8, 4.48, 1.07], "O31": [9.84, -0.64, 11.61], "O33": [9.51, 9.32, 9.43], "O34": [6.54, 11.39, 4.9], "O39": [10.81, 11.64, 8.78], "O43": [11.36, 11.1, 1.39], "O44": [11.23, 8.88, 2.57], "O58": [8.46, 7.19, 8.36], "O68": [1.67, 3.2, 1.18], "O72": [4.12, 4.09, 0.79], "Si74": [9.67, 10.92, 9.64], "Si83": [8.12, 8.52, 9.15], "Si87": [6.89, 11.08, 8.77], "Si88": [8.62, 7.69, 2.28], "Si93": [10.96, 1.1, 8.08], "Si98": [0.2, 3.14, 0.55], "Si107": [11.28, 0.38, 0.39], "Rh108": [10.78, 9.47, 0.85]}}, {"charge": "0", "unpaired_electrons": 3, "carriers": "on or beside the defect", "lowest_of_the_charges_tried_at_fermi_levels": "above 1.18 eV and below 3.39 eV", "formation_energy_in_r2scan_ev": 8.48, "bonds_of_the_added_Rh": "O at 1.84, O at 1.87, O at 1.89, O at 1.90 Å", "atoms_with_most_spin": [{"atom": "Rh108", "spin": 1.86}, {"atom": "O44", "spin": 0.27, "from_the_added_atom_angstrom": 1.8, "bonds": "Si at 1.61, Rh at 1.84 Å"}, {"atom": "O43", "spin": 0.27, "from_the_added_atom_angstrom": 1.9, "bonds": "Si at 1.62, Rh at 1.87 Å"}, {"atom": "O12", "spin": 0.27, "from_the_added_atom_angstrom": 1.9, "bonds": "Si at 1.63, Rh at 1.90 Å"}], "other_minima": [{"uncorrected_energy_over_this_in_hse06_ev": 0.4, "unpaired_electrons": 1}], "unpaired_electrons_tried_in_either_method": [1, 3, 5], "starts": {"HSE06": 2, "r²SCAN": 15}, "largest_force_ev_per_angstrom": 0.038, "relaxed_positions_of_atoms_that_moved_over_0.15_angstrom": {"O1": [11.47, 1.87, 0.58], "O2": [6.17, 12.01, 7.67], "O4": [9.5, 1.31, 4.8], "O6": [7.85, 0.11, 9.95], "O7": [6.12, 9.58, 3.33], "O9": [9.72, 7.97, 1.42], "O10": [10.72, 0.37, 6.89], "O13": [6.09, 2.35, 6.36], "O16": [9.07, 5.75, 2.62], "O17": [9.99, 2.5, 8.38], "O18": [8.1, 3.55, 5.19], "O20": [4.46, 7.88, 2.2], "O24": [8.9, 8.03, 3.96], "O28": [11.2, 8.42, 5.16], "O29": [10.05, 3.44, 3.47], "O31": [9.7, -0.41, 11.82], "O34": [6.49, 11.54, 5.05], "O35": [0.94, 6.19, 1.33], "O38": [0.7, 5.77, 10.7], "O39": [10.71, 11.75, 9.03], "O43": [11.81, 11.05, 1.3], "O44": [10.51, 9.89, 3.06], "O48": [2.9, 7.24, 0.07], "O49": [8.15, 0.74, 6.93], "O53": [10.59, 3.45, 6.06], "O59": [1.52, 7.41, 3.6], "O60": [1.66, 6.67, 6.06], "O61": [5.66, 11.13, 10.03], "O62": [9.37, 10.35, 5.25], "O63": [0.09, 3.2, 11.04], "O66": [5.88, 7.16, 4.38], "O68": [1.71, 3.33, 1.24], "O69": [5.65, 4.64, 5.11], "Si74": [9.55, 11.05, 9.88], "Si81": [9.38, 0.25, 6.02], "Si82": [9.98, 9.14, 4.39], "Si87": [6.79, 11.14, 8.89], "Si88": [8.7, 7.32, 2.5], "Si93": [10.88, 1.14, 8.3], "Si94": [5.88, 8.01, 3.01], "Si96": [6.56, 0.85, 6.69], "Si99": [9.57, 2.93, 4.9], "Si100": [10.35, 4.77, 2.63], "Si102": [1.33, 5.97, 2.87], "Si107": [11.36, 0.3, 0.36], "Rh108": [10.99, 9.37, 1.36]}}, {"charge": "−1", "unpaired_electrons": 2, "carriers": "on or beside the defect", "lowest_of_the_charges_tried_at_fermi_levels": "above 3.39 eV and below 5.64 eV", "formation_energy_in_r2scan_ev": 11.32, "correction_included_in_hse06_ev": 0.35, "bonds_of_the_added_Rh": "O at 1.89, O at 1.95, O at 1.96, O at 1.96 Å", "atoms_with_most_spin": [{"atom": "Rh108", "spin": 1.5}, {"atom": "O12", "spin": 0.13, "from_the_added_atom_angstrom": 2.0, "bonds": "Si at 1.59, Rh at 1.96 Å"}, {"atom": "O44", "spin": 0.12, "from_the_added_atom_angstrom": 1.9, "bonds": "Si at 1.58, Rh at 1.89 Å"}, {"atom": "O43", "spin": 0.11, "from_the_added_atom_angstrom": 1.9, "bonds": "Si at 1.58, Rh at 1.95 Å"}], "unpaired_electrons_tried_in_either_method": [0, 2, 4], "starts": {"HSE06": 1, "r²SCAN": 15}, "largest_force_ev_per_angstrom": 0.029, "relaxed_positions_of_atoms_that_moved_over_0.15_angstrom": {"O1": [11.41, 1.9, 0.53], "O2": [6.19, 12.01, 7.67], "O4": [9.5, 1.31, 4.8], "O6": [7.87, 0.09, 9.96], "O7": [6.12, 9.58, 3.33], "O9": [9.7, 7.94, 1.39], "O10": [10.74, 0.39, 6.88], "O12": [0.46, 8.44, -0.01], "O13": [6.1, 2.36, 6.36], "O16": [9.04, 5.74, 2.68], "O17": [10.0, 2.5, 8.39], "O18": [8.1, 3.55, 5.17], "O20": [4.47, 7.88, 2.21], "O24": [8.89, 8.06, 3.96], "O26": [10.68, 4.33, 1.14], "O29": [10.08, 3.45, 3.48], "O31": [9.71, -0.42, 11.82], "O34": [6.5, 11.55, 5.04], "O35": [0.96, 6.21, 1.29], "O38": [0.74, 5.79, 10.68], "O39": [10.71, 11.73, 9.01], "O43": [11.84, 11.16, 1.4], "O44": [10.5, 9.99, 3.07], "O45": [3.1, 0.21, 9.38], "O48": [2.93, 7.24, 0.06], "O49": [8.17, 0.76, 6.93], "O53": [10.59, 3.45, 6.07], "O59": [1.56, 7.4, 3.6], "O60": [1.66, 6.69, 6.06], "O61": [5.66, 11.12, 10.02], "O62": [9.37, 10.34, 5.3], "O63": [0.07, 3.24, 11.04], "O66": [5.87, 7.18, 4.4], "O68": [1.69, 3.32, 1.23], "O69": [5.66, 4.65, 5.11], "Si74": [9.57, 11.04, 9.9], "Si81": [9.39, 0.24, 6.01], "Si82": [9.99, 9.18, 4.34], "Si87": [6.81, 11.13, 8.88], "Si88": [8.73, 7.34, 2.49], "Si90": [0.73, 4.32, 10.03], "Si93": [10.89, 1.14, 8.3], "Si94": [5.9, 8.01, 3.01], "Si96": [6.58, 0.85, 6.69], "Si99": [9.58, 2.93, 4.89], "Si100": [10.34, 4.8, 2.64], "Si102": [1.33, 6.0, 2.83], "Si107": [11.36, 0.3, 0.44], "Rh108": [11.02, 9.39, 1.35]}}, {"charge": "−2", "unpaired_electrons": 1, "carriers": "on or beside the defect", "lowest_of_the_charges_tried_at_fermi_levels": "above 5.64 eV", "formation_energy_in_r2scan_ev": 16.32, "correction_included_in_hse06_ev": 1.36, "bonds_of_the_added_Rh": "O at 1.94, O at 1.97, O at 1.99, O at 2.36 Å", "atoms_with_most_spin": [{"atom": "Rh108", "spin": 0.86}], "other_minima": [{"uncorrected_energy_over_this_in_hse06_ev": 0.77, "unpaired_electrons": 3}], "unpaired_electrons_tried_in_either_method": [1, 3], "starts": {"HSE06": 2, "r²SCAN": 19}, "largest_force_ev_per_angstrom": 0.032, "relaxed_positions_of_atoms_that_moved_over_0.15_angstrom": {"O1": [11.14, 2.09, 0.12], "O2": [6.29, 12.05, 7.65], "O4": [9.64, 1.53, 4.71], "O6": [7.82, 0.05, 10.0], "O7": [6.06, 9.66, 3.31], "O9": [9.39, 8.44, 1.09], "O10": [10.77, 0.47, 6.84], "O11": [7.25, 4.94, 9.16], "O12": [1.25, 8.85, -0.57], "O13": [6.21, 2.41, 6.37], "O14": [11.57, 4.78, 8.32], "O16": [9.13, 6.05, 2.37], "O17": [10.05, 2.61, 8.28], "O18": [8.11, 3.65, 5.07], "O20": [4.51, 7.8, 2.3], "O21": [3.46, 11.08, 11.53], "O23": [1.04, 10.92, 11.46], "O24": [8.97, 8.27, 3.76], "O25": [0.86, 1.34, 8.63], "O26": [10.7, 4.51, 0.99], "O27": [2.29, 3.98, 9.71], "O28": [11.19, 8.36, 5.2], "O29": [10.06, 3.75, 3.38], "O31": [9.68, -0.53, 11.82], "O33": [9.47, 9.46, 9.49], "O34": [6.41, 11.61, 5.03], "O35": [0.94, 6.78, 1.18], "O37": [3.08, 9.59, 0.89], "O38": [0.85, 5.96, 10.61], "O39": [10.64, 11.85, 9.01], "O40": [3.6, 2.74, 2.79], "O42": [4.74, 0.4, 3.26], "O43": [11.39, 11.81, 1.61], "O44": [11.23, 9.45, 2.93], "O46": [2.94, 4.75, 7.3], "O48": [3.19, 7.15, 0.02], "O49": [8.23, 0.7, 6.74], "O50": [5.66, 6.04, 10.81], "O51": [5.35, 8.69, -0.02], "O57": [4.3, 1.68, 10.98], "O59": [1.74, 7.44, 3.68], "O61": [5.6, 11.0, 9.95], "O62": [9.67, 10.54, 4.85], "O63": [0.05, 3.46, 10.89], "O65": [2.6, 5.21, 2.56], "O66": [6.02, 7.26, 4.46], "O67": [11.66, 5.77, 3.1], "O68": [1.61, 3.28, 1.1], "O69": [5.67, 4.7, 5.11], "O72": [4.08, 4.1, 0.64], "Si74": [9.55, 11.03, 9.87], "Si75": [2.24, 9.79, 11.47], "Si76": [1.57, 7.34, -0.22], "Si78": [4.02, 8.3, 0.83], "Si81": [9.53, 0.36, 5.83], "Si82": [10.25, 9.19, 4.14], "Si87": [6.77, 11.1, 8.87], "Si90": [0.78, 4.51, 9.92], "Si92": [5.38, 10.93, 4.0], "Si93": [10.89, 1.21, 8.27], "Si94": [5.92, 8.06, 3.06], "Si96": [6.63, 0.87, 6.64], "Si97": [3.93, 0.12, 10.73], "Si98": [0.16, 3.28, 0.38], "Si99": [9.63, 3.15, 4.78], "Si101": [5.16, 3.05, 0.04], "Si102": [1.36, 6.27, 2.65], "Si104": [2.95, 3.85, 1.78], "Si105": [5.01, 1.92, 2.76], "Si107": [11.25, 0.52, 0.47], "Rh108": [10.4, 10.14, 1.31]}}], "notes_on_the_results": {"warnings": ["HSE06 often shares a hole between two O in silica, as at five of our six sites of Al there, where spin resonance finds it on one."]}}